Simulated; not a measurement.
{"formula": "CuFeSe2", "space_group": "P-42m", "property": "relaxed structure and ground state", "method": {"name": "PBEsol", "program": "VASP 6.6.1", "in_general": "The crystal is relaxed with density functional theory in VASP, a plane-wave PAW code, using PBEsol, a GGA functional, with spin. DFT starts from a learned potential's guess (PET-MAD or PET-OMat) where that lies near the starting structure, and from the starting structure too where the guess goes far. A few collinear magnetic orders are tried wherever a moment survives, and the relaxation keeps the starting symmetry unless such an order lowers it. All this is at 0 K, for perfectly ordered crystals, without zero-point energy, spin–orbit coupling, a Hubbard U or long-range dispersion forces. VASP gives the energies, forces and stresses, and our own optimiser moves the atoms and the cell, with the stress corrected for the finite cutoff.", "caveats": ["X-rays barely tell Cu from Fe. Here Fe is on two sites in equal numbers, as Mössbauer spectra show. The structure was published in P-42c, but lies within 0.1 Å of one in P-42m with half the cell."]}, "values": {"volume_Å3_per_atom": 19.71, "density_g_per_cm3": 5.84, "formation_energy_eV_per_atom": -0.245, "band_gap_eV": 0.14, "least_direct_gap_eV": 0.46, "magnetic_order": "antiferromagnetic", "net_spin_moment_μB_per_formula_unit": 0.0, "largest_atomic_spin_moment_μB": 2.5}, "structure": {"cell": {"a": 5.42, "c": 5.367}, "sites": [["Cu", "2e", 0.5, 0, 0], ["Fe", "1a", 0, 0, 0], ["Fe", "1c", 0, 0, 0.5], ["Se", "4n", 0.2501, 0.2501, 0.2631]], "relaxed_in": "PBEsol", "starting_structure": "a guess, made by exchanging Cu and Fe in an entry of the Crystallography Open Database", "before_relaxation": {"space_group": "P-42c", "cell": {"a": 5.53, "c": 11.049}, "sites": [["Fe", "2a", 0, 0, 0.25], ["Fe", "2e", 0, 0, 0], ["Cu", "4m", 0, 0.5, 0.0001], ["Se", "8n", 0.2487, 0.2597, 0.1254]]}}, "notes_on_the_results": {"notes": ["Relaxed CuFeSe₂: space group P-42m, 8 atoms in the primitive cell, 19.71 Å³ per atom, 5.84 g/cm³", "The crystal began in space group P-42c with 16 atoms in the primitive cell, and ended within 0.03 Å of this higher symmetry.", "Neighbours: Cu has 4 Se at 2.38 Å and 2 Fe at 2.71 Å [CuSe₄ tetrahedron]. Fe1 has 4 Se at 2.38 Å, 2 Fe at 2.68 Å and 4 Cu at 2.71 Å [FeSe₄ tetrahedron]. Fe2 has 4 Se at 2.30 Å and 2 Fe at 2.68 Å [FeSe₄ tetrahedron]. Se has 2 Fe at 2.30 and 2.38 Å and 2 Cu at 2.38 Å. The shortest Cu–Cu distance is 3.83 Å.", "DFT ends in this structure both from the starting structure and from a learned potential's guess.", "Formation energy: −0.245 eV per atom, from fcc Cu (space group Fm-3m), hcp Fe (space group P6_3/mmc, antiferromagnetic in PBEsol, unlike the real metal; PBEsol puts this form 36 meV per atom lower than bcc Fe) and trigonal Se (space group P3_121).", "Magnetism: antiferromagnetic, with no net moment. Spins are opposed in all of the Fe1–Fe2 pairs at 2.68 Å. The spins form alternating (112) layers, 2.2 Å apart. The moments within atomic spheres, whose radii are about 0.4 of each atom's shortest bond and so grow with it, are Fe2 ±2.46, Fe1 ±2.50 μB.", "This is the lowest state found from 17 collinear starts. On the structure to which parallel spins first relaxed, rougher runs with fewer k-points give the states these energies in meV per Fe, by the share of pairs that are opposed: this order (all of Fe1–Fe2 at 2.65 Å, none of Fe1–Fe1 at 5.29 Å and all of Fe2–Fe2 at 5.36 Å), −14.7; all of Fe1–Fe2 at 2.65 Å, none of Fe1–Fe1 at 5.29 Å and half of Fe2–Fe2 at 5.36 Å, −11.6; parallel (0.5 μB on only half of the Fe), 0. With each relaxed and with the full k-points, this state lies 10.5 meV per Fe below the state that parallel spins led to. The list leaves out further states, from +133 up.", "Band gap (PBEsol): 0.14 eV, indirect. The least direct gap is 0.46 eV. That is in the zone of the magnetic cell, which is twice as large as the crystal's primitive cell and folds its bands."]}, "run_times": {"this_calculation": ["The learned potential PET-OMat, first guess at the structure, which DFT may not use (16 atoms): 8 s on 4 vCPUs (Intel Xeon).", "VASP, PBEsol single point, 21 runs: from 45 s (16 atoms, 72 k-points, light settings) to 91 min (32 atoms, 54 k-points, spin-polarised, light settings) on 32 vCPUs, summing to 4.4 h.", "The learned potential PET-OMat, finite-difference Hessian to precondition DFT's relaxation, 11 runs: from 7 s to 11 s (both of those: 16 atoms) on 4 vCPUs, summing to 99 s.", "VASP, PBEsol relaxation, 11 runs: from 2.9 min (16 atoms, 64 k-points, 5 steps) to 49 min (32 atoms, 36 k-points, spin-polarised, 9 steps) on 32 vCPUs, summing to 3.1 h.", "VASP, PBEsol single point with band energies (16 atoms, 72 k-points, bands at 86 k-points, spin-polarised): 6.4 min on 32 vCPUs (Intel Xeon).", "Together these used 245 vCPU-hours."]}}